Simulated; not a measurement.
{"formula": "BaCd2S3", "space_group": "Cmc2_1", "property": "band gap", "method": {"name": "HSE06, without phonons or spin–orbit coupling, but for the values that name the coupling", "program": "dft", "known_error": "In our tests on 150 semiconductors to which it gave 1 to 4 eV, HSE06 missed the measured gap by 0.3 eV on average, and was up to about 1 eV too narrow in ionic ones."}, "values": {"band_gap_eV": 2.69, "gap_type": "direct", "valence_top_at": "Γ", "conduction_bottom_at": "Γ", "least_direct_gap_eV": 2.69, "band_gap_with_spin_orbit_eV": 2.69}, "structure": {"cell": {"a": 13.298, "b": 7.927, "c": 6.662}, "sites": [["Ba", "4a", 0, 0.1931, 0], ["Cd", "8b", 0.1728, 0.3301, 0.4663], ["S", "4a", 0, 0.1968, 0.5183], ["S", "8b", 0.1961, 0.3728, 0.0928]], "relaxed_in": "r²SCAN+rVV10", "starting_structure": "a calculated one from the Alexandria database"}, "ground_state": {"method": "r²SCAN+rVV10", "program": "dft", "energy_above_hull_meV_per_atom": 97, "band_gap_eV": 2.09, "magnetic_order": "none"}, "notes_on_the_results": {"notes": ["Spin–orbit coupling doesn't change the gap in r²SCAN on this structure, and so is taken not to change HSE06's."]}, "run_times": {"this_property": ["HSE06 single point with band energies (12 atoms, 36 k-points, bands at 3 k-points): 50 s on 16 vCPUs (Intel Xeon).", "r²SCAN single point, 2 runs (12 atoms): 14 s (36 k-points) and 43 s (120 k-points) on 4 vCPUs (Intel Xeon).", "r²SCAN single point with band energies (12 atoms, 36 k-points, bands at 51 k-points): 16 s on 16 vCPUs (Intel Xeon).", "r²SCAN single point with band energies (12 atoms, 36 k-points, bands at 4 k-points): 16 s on 4 vCPUs (Intel Xeon).", "r²SCAN+SOC single point with band energies (12 atoms, 36 k-points, with a search for the band edges over many further k-points): 2.0 min on 16 vCPUs (Intel Xeon).", "Together these used 55 vCPU-minutes.", "Of these, the runs added for a study of the band edges with spin–orbit coupling (methods run: r²SCAN, r²SCAN+SOC) used 41 vCPU-minutes.", "A calculation may also rest on runs that weren't added for it."]}}